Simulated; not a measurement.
{"material": "amorphous SiO₂/largely crystalline HfO₂ with an oxide layer of 50% Pb and 50% Ti", "family": "dipole layers between amorphous silica and largely crystalline hafnia", "design": {"dopant": "Ti", "codopant": "Pb", "share": 50}, "added_cations_1e14_per_cm2": {"Pb": 3.63, "Ti": 3.63}, "method": "Learned potentials made this structure. NEP89 quenched the two films, and PET-MAD relaxed them, and then, with every mass set to 25 u, melted the middle of the stack at 5000 K, held it at 3200 K for 4.5 ps, cooled it to 1400 K in 9 ps and then to 100 K, and relaxed it. r²SCAN at 500 eV (PAW, Γ point, dipole correction) then relaxed it for up to 12 steps, towards 0.12 eV/Å. Atoms tagged 0 stayed where the potentials put them, and those tagged 2 moved as one body. The undoped stacks' and crystalline oxides' values were calculated beforehand in the DFT code, with the same PAW files. A threshold shift is the vacuum step of a blank, which is the same stack with a layer of HfO₂, less this stack's.", "check_against_measurements": "This method missed its check: for six elements, differences between mean shifts were 0.32 V off, where 0.25 was allowed and predicting no change gives 0.44. That supports a large change's direction, and not its size. The other quantities are unchecked. No measured shift was compared for Pb. Measured with Ti alone, in other stacks: about +0.25 V for 1 nm of its oxide (Maeng et al., Applied Physics Letters 96, 082905, 2010).", "limits": "There is no silicon channel, gate metal or fixed charge, and the layer was put at the interface by hand. The potentials have no explicit long-range electrostatics. PET-MAD's energies favour large dipoles more than r²SCAN's do, so it probably exaggerates differences between layers. The slab's free faces can set its gap. The melt's height is fixed by an assumed volume for each oxide, which the added thickness mostly repeats.", "note": "This is one small glass. Its step scatters from glass to glass by 0.6 to 1.2 V, depending on the layer, so only the mean of many is a prediction. A state's shares are as the DFT code divides it among the atoms, and another division would give other shares.", "zero_of_the_shifts": "The blank only adds HfO₂ to HfO₂, which should shift nothing, yet its vacuum step lies 0.26 ± 0.05 V from that of the stack with no layer, for an unknown cause. So the zero of these shifts is unsure by about that much, and those from the blank were mostly more negative than the measured ones.", "threshold_shift_of_all_cells_V": {"mean": -0.456, "standard_error": 0.061, "cells": 127, "mean_from_the_stack_with_no_layer": -0.196}, "r2SCAN": {"vacuum_step_hafnia_less_silica_eV": -0.943, "slab_gap_eV": 2.973, "highest_filled_state_shares": {"Si": 0.0, "O": 0.95, "Hf": 0.04, "Pb": 0.01, "Ti": 0.0}, "lowest_empty_state_shares": {"Si": 0.0, "O": 0.25, "Hf": 0.06, "Pb": 0.0, "Ti": 0.68}, "threshold_shift_V": -0.601, "largest_force_left_eV_per_angstrom": 0.078, "dopants": {"Pb": {"effective_coordination_number": 3.13, "oxygen_bond_angstrom": 2.323, "share_of_its_oxygens_on_Si": 0.0, "share_of_its_oxygens_on_Hf": 0.92}, "Ti": {"effective_coordination_number": 5.03, "oxygen_bond_angstrom": 1.912, "share_of_its_oxygens_on_Si": 0.11, "share_of_its_oxygens_on_Hf": 0.84}}, "Si_O_Si_bridges": 46, "oxygens_on_one_Si": 4, "O_O_bonds": 0}, "structure_from_the_learned_potentials": {"cell_angstrom": [10.5, 10.5, 29.0], "elements": "Si O Si Si Si O O O O Si O O Si O O O O O Si O O Si O O Si Si O Si O Si O O O O Si O O Si O Si O O O Si Si O Si Si Si O Si O O O Si O O O O O O O O Si O O O O O Si O O Hf O Hf O O O O O O Hf O O O Hf Hf O Hf O O Hf Hf Hf O O Hf O Hf O O Hf Hf Hf O Hf O O O Hf O O Hf Hf Hf O O O O O O Hf O O Hf O O O O O O O O O O Hf O O Hf Hf O O O O Pb Ti O O Pb O Ti O O O Ti Pb O O O O O Ti Pb O", "tags": "00001001110001000001110011011001110110111000011011000011100110111100100022121212221221212222211121112112212222112212212112211122222111111211111111111111111111111111", "positions_angstrom": [[8.664, 9.329, 6.104], [10.185, 8.838, 6.043], [7.684, 6.596, 5.957], [7.259, 2.282, 8.383], [8.791, 9.72, 13.22], [2.057, 10.131, 6.025], [5.978, 1.662, 7.589], [2.16, 5.921, 11.162], [3.926, 0.485, 18.421], [2.827, 2.386, 8.93], [9.453, 3.037, 5.11], [3.985, 9.291, 7.5], [4.941, 5.082, 6.13], [9.914, 10.417, 9.361], [10.035, 4.465, 7.359], [1.264, 8.725, 8.088], [8.048, 9.364, 7.624], [1.68, 3.224, 8.156], [7.469, 8.053, 8.423], [3.492, 10.429, 12.111], [3.477, 7.361, 9.245], [2.254, 0.667, 11.371], [6.226, 5.941, 5.614], [8.746, 0.332, 5.493], [5.206, 4.421, 9.095], [3.57, 6.528, 10.638], [8.416, 2.32, 7.267], [9.066, 0.86, 10.395], [4.178, 3.201, 9.103], [5.539, 1.998, 6.043], [4.389, 0.881, 5.773], [4.828, 7.135, 14.842], [0.053, 8.13, 10.384], [7.729, 1.348, 9.627], [3.386, 0.126, 6.814], [2.514, 1.968, 10.454], [0.315, 4.897, 9.717], [2.026, 5.938, 5.977], [8.788, 0.158, 11.845], [4.478, 9.222, 11.587], [6.703, 3.724, 9.024], [6.88, 1.986, 5.12], [7.811, 8.13, 5.355], [4.512, 8.522, 8.801], [0.859, 4.606, 8.273], [9.977, 2.172, 10.708], [0.123, 2.48, 12.166], [1.22, 8.806, 6.467], [0.658, 5.294, 11.22], [4.76, 5.398, 10.367], [9.922, 4.499, 5.73], [8.8, 5.603, 5.335], [1.813, 5.718, 7.578], [5.887, 7.891, 8.282], [9.211, 7.583, 11.103], [0.778, 3.976, 12.164], [5.769, 9.21, 12.499], [4.932, 5.23, 7.733], [3.539, 5.602, 5.512], [1.758, 10.003, 10.368], [1.239, 1.31, 12.48], [0.9, 5.006, 5.214], [4.798, 9.527, 10.029], [0.618, 9.324, 9.464], [8.029, 7.809, 9.963], [10.071, 9.766, 14.219], [4.967, 3.49, 5.819], [1.839, 7.519, 5.724], [9.817, 6.141, 11.648], [8.409, 1.913, 5.696], [7.998, 6.759, 7.571], [3.024, 1.074, 8.057], [6.289, 5.279, 22.364], [7.401, 3.529, 22.074], [5.305, 10.467, 19.667], [10.122, 0.027, 21.876], [5.331, 4.74, 15.907], [7.732, 1.78, 23.888], [9.491, 2.45, 13.288], [4.923, 1.777, 23.84], [10.121, 3.522, 21.872], [3.625, 0.026, 23.463], [3.914, 7.68, 11.734], [2.153, 0.026, 22.071], [7.403, 0.032, 22.074], [10.143, 3.588, 19.829], [1.038, 1.776, 22.353], [8.685, 5.05, 20.018], [1.039, 8.777, 22.356], [2.481, 8.778, 23.886], [2.48, 1.779, 23.879], [8.877, 3.527, 23.461], [1.039, 5.275, 22.354], [8.754, 2.664, 17.269], [6.095, 1.76, 20.256], [9.836, 0.966, 17.917], [6.29, 8.781, 22.362], [8.532, 3.884, 15.451], [9.776, 6.776, 19.752], [8.494, 2.529, 19.372], [4.873, 0.03, 21.88], [7.446, 8.329, 18.19], [4.248, 6.525, 16.652], [8.876, 0.029, 23.463], [7.734, 5.278, 23.89], [10.378, 10.424, 19.577], [10.175, 1.778, 23.832], [4.924, 5.278, 23.839], [2.152, 7.027, 22.072], [6.287, 1.78, 22.363], [5.74, 7.072, 18.046], [8.988, 1.251, 15.68], [3.626, 7.026, 23.464], [3.623, 3.527, 23.463], [3.19, 0.154, 16.632], [10.12, 7.026, 21.872], [4.923, 8.776, 23.836], [5.986, 5.465, 20.273], [2.48, 5.276, 23.885], [3.262, 8.357, 16.909], [1.02, 8.841, 20.23], [8.879, 7.027, 23.464], [7.733, 8.783, 23.89], [1.265, 9.815, 17.784], [6.752, 3.673, 19.655], [8.832, 9.332, 16.799], [4.872, 7.027, 21.879], [10.175, 5.275, 23.829], [4.872, 3.527, 21.881], [2.152, 3.528, 22.068], [10.175, 8.772, 23.832], [3.959, 2.199, 16.334], [7.173, 3.85, 17.715], [6.33, 8.598, 20.096], [8.606, 6.72, 17.983], [10.467, 10.457, 16.131], [9.011, 8.819, 19.535], [7.401, 7.03, 22.079], [2.254, 8.186, 18.7], [5.57, 8.942, 14.451], [4.924, 3.532, 18.542], [10.281, 3.908, 17.739], [3.889, 8.69, 19.826], [0.774, 5.278, 20.264], [6.805, 5.312, 14.29], [8.039, 2.5, 14.391], [3.46, 6.368, 18.884], [6.778, 10.395, 18.155], [2.741, 4.179, 18.747], [8.694, 8.238, 12.505], [7.425, 10.462, 16.316], [7.494, 10.098, 14.218], [0.716, 6.923, 18.292], [4.316, 10.236, 15.075], [4.981, 7.082, 19.818], [10.191, 5.948, 16.555], [6.767, 1.836, 16.18], [6.656, 3.239, 13.578], [1.61, 1.077, 15.778], [6.519, 8.821, 16.233], [2.742, 5.112, 16.581], [5.502, 3.178, 16.839], [2.54, 3.27, 15.077], [0.667, 1.758, 20.21]]}, "structure_after_r2SCAN": {"cell_angstrom": [10.5, 10.5, 29.0], "elements": "Si O Si Si Si O O O O Si O O Si O O O O O Si O O Si O O Si Si O Si O Si O O O O Si O O Si O Si O O O Si Si O Si Si Si O Si O O O Si O O O O O O O O Si O O O O O Si O O Hf O Hf O O O O O O Hf O O O Hf Hf O Hf O O Hf Hf Hf O O Hf O Hf O O Hf Hf Hf O Hf O O O Hf O O Hf Hf Hf O O O O O O Hf O O Hf O O O O O O O O O O Hf O O Hf Hf O O O O Pb Ti O O Pb O Ti O O O Ti Pb O O O O O Ti Pb O", "tags": "00001001110001000001110011011001110110111000011011000011100110111100100022121212221221212222211121112112212222112212212112211122222111111211111111111111111111111111", "positions_angstrom": [[8.664, 9.329, 6.104], [10.185, 8.838, 6.043], [7.684, 6.596, 5.957], [7.259, 2.282, 8.383], [9.066, 9.871, 13.116], [2.057, 10.131, 6.025], [5.978, 1.662, 7.589], [2.194, 6.003, 11.225], [4.368, 0.782, 18.331], [2.842, 2.392, 8.921], [9.453, 3.037, 5.11], [3.985, 9.291, 7.5], [4.941, 5.082, 6.13], [10.003, 10.501, 9.175], [10.035, 4.465, 7.359], [1.264, 8.725, 8.088], [8.048, 9.364, 7.624], [1.68, 3.224, 8.156], [7.469, 8.053, 8.423], [3.508, 10.425, 12.118], [3.479, 7.371, 9.263], [2.289, 0.688, 11.372], [6.226, 5.941, 5.614], [8.746, 0.332, 5.493], [5.214, 4.426, 9.092], [3.616, 6.56, 10.661], [8.416, 2.32, 7.267], [9.207, 0.932, 10.252], [4.191, 3.21, 9.064], [5.539, 1.998, 6.043], [4.389, 0.881, 5.773], [5.226, 7.401, 14.72], [0.04, 8.204, 10.346], [7.788, 1.379, 9.62], [3.386, 0.126, 6.814], [2.592, 1.978, 10.454], [0.367, 4.979, 9.714], [2.026, 5.938, 5.977], [9.068, 0.161, 11.669], [4.547, 9.27, 11.576], [6.709, 3.726, 9.018], [6.88, 1.986, 5.12], [7.811, 8.13, 5.355], [4.512, 8.522, 8.801], [0.859, 4.606, 8.273], [10.131, 2.242, 10.538], [0.173, 2.534, 12.051], [1.22, 8.806, 6.467], [0.692, 5.369, 11.222], [4.766, 5.399, 10.364], [9.922, 4.499, 5.73], [8.8, 5.603, 5.335], [1.813, 5.718, 7.578], [5.887, 7.891, 8.282], [9.232, 7.655, 11.1], [0.808, 4.035, 12.137], [5.893, 9.378, 12.396], [4.932, 5.23, 7.733], [3.539, 5.602, 5.512], [1.763, 10.039, 10.37], [1.273, 1.378, 12.443], [0.9, 5.006, 5.214], [4.786, 9.56, 10.001], [0.645, 9.376, 9.432], [8.024, 7.824, 9.975], [10.371, 9.92, 14.07], [4.967, 3.49, 5.819], [1.839, 7.519, 5.724], [9.848, 6.214, 11.646], [8.409, 1.913, 5.696], [7.998, 6.759, 7.571], [3.024, 1.074, 8.057], [6.81, 5.549, 22.21], [7.922, 3.8, 21.919], [5.773, 10.732, 19.533], [10.643, 0.297, 21.722], [5.788, 5.068, 15.897], [8.253, 2.05, 23.733], [9.432, 2.467, 13.036], [5.444, 2.047, 23.685], [10.642, 3.792, 21.717], [4.146, 0.297, 23.308], [4.05, 7.703, 11.732], [2.674, 0.296, 21.916], [7.924, 0.302, 21.92], [10.638, 3.853, 19.686], [1.559, 2.046, 22.198], [9.205, 5.323, 19.878], [1.56, 9.047, 22.201], [3.002, 9.048, 23.731], [3.001, 2.049, 23.724], [9.398, 3.797, 23.306], [1.56, 5.546, 22.199], [9.256, 2.916, 17.11], [6.612, 2.01, 20.099], [10.348, 1.242, 17.745], [6.811, 9.051, 22.208], [8.933, 4.077, 15.278], [10.287, 7.051, 19.6], [9.002, 2.794, 19.214], [5.394, 0.3, 21.725], [7.936, 8.577, 18.041], [4.677, 6.803, 16.542], [9.398, 0.299, 23.308], [8.255, 5.548, 23.735], [10.877, 10.7, 19.414], [10.696, 2.048, 23.678], [5.445, 5.548, 23.684], [2.672, 7.297, 21.917], [6.808, 2.05, 22.208], [6.22, 7.348, 17.899], [9.377, 1.472, 15.54], [4.147, 7.296, 23.309], [4.144, 3.797, 23.308], [3.598, 0.481, 16.547], [10.641, 7.296, 21.718], [5.444, 9.046, 23.681], [6.493, 5.736, 20.114], [3.001, 5.547, 23.73], [3.752, 8.668, 16.789], [1.528, 9.128, 20.076], [9.4, 7.297, 23.309], [8.254, 9.053, 23.735], [1.737, 10.089, 17.62], [7.242, 3.929, 19.516], [9.296, 9.602, 16.681], [5.393, 7.297, 21.724], [10.696, 5.545, 23.674], [5.393, 3.797, 21.726], [2.673, 3.799, 21.913], [10.696, 9.042, 23.677], [4.337, 2.541, 16.267], [7.644, 4.058, 17.572], [6.833, 8.863, 19.942], [9.103, 6.981, 17.839], [10.887, 10.708, 15.949], [9.514, 9.086, 19.384], [7.922, 7.3, 21.925], [2.754, 8.47, 18.565], [5.942, 9.217, 14.366], [5.398, 3.797, 18.445], [10.772, 4.16, 17.569], [4.394, 8.956, 19.685], [1.291, 5.539, 20.094], [7.266, 5.667, 14.281], [8.17, 2.731, 14.32], [3.944, 6.643, 18.732], [7.212, 10.652, 17.982], [3.188, 4.446, 18.581], [8.8, 8.341, 12.521], [7.858, 10.705, 16.185], [7.793, 10.374, 14.062], [1.217, 7.204, 18.133], [4.77, 10.56, 15.031], [5.49, 7.348, 19.674], [10.723, 6.196, 16.403], [7.137, 2.067, 16.012], [6.82, 3.61, 13.6], [2.018, 1.352, 15.605], [7.02, 9.02, 16.08], [3.144, 5.421, 16.408], [5.941, 3.462, 16.744], [2.97, 3.573, 14.923], [1.175, 2.026, 20.051]]}, "run_times": ["melt and quench of 2 cells with the learned potential PET-MAD, 64 runs (164 atoms): 3,334 to 6,077 s each on 4 vCPUs (AMD EPYC).", "r²SCAN relaxation, 127 runs (164 atoms): 115 to 1,108 s each on 16 vCPUs (AMD EPYC, Intel Xeon).", "HSE06 single point, 4 runs (164 atoms): 477 to 693 s each on 16 vCPUs (AMD EPYC)."]}